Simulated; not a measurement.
{"formula": "C9H7I2Mo", "space_group": "P-1", "property": "spin–orbit splittings at the band edges", "method": {"name": "r²SCAN with spin–orbit coupling", "program": "dft", "known_error": "In our tests on 11 semiconductors with no atom heavier than tellurium, r²SCAN's split-off energies were typically 5% under the measured ones (in Carrier and Wei, arXiv:cond-mat/0403409), while its gaps are usually too narrow, and its spin splittings have had only one test against measurement (Sakano et al., arXiv:1205.3005)."}, "notes": ["The bands, and so the gap, were made self-consistent with spin–orbit coupling, with no atom moved.", "The crystal has an inversion, which with time reversal keeps every level twofold, so no band's spins are split.", "Coordinates of k are in the reciprocal axes of the conventional cell."], "caution": "The crystal's structure or ground state is in some doubt; see the notes after the results.", "structure": {"cell": {"a": 7.962, "b": 8.438, "c": 8.625, "alpha": 102.43, "beta": 117.06, "gamma": 92.43}, "sites": [["Mo", "2i", 0.0374, 0.3956, 0.3797], ["C", "2i", 0.0107, 0.8776, 0.8144], ["C", "2i", 0.0544, 0.7635, 0.9239], ["C", "2i", 0.1093, 0.3631, 0.1548], ["C", "2i", 0.1469, 0.0168, 0.8625], ["C", "2i", 0.1785, 0.18, 0.334], ["C", "2i", 0.2362, 0.7887, 0.0775], ["C", "2i", 0.2578, 0.3226, 0.3084], ["C", "2i", 0.3172, 0.0421, 0.0176], ["C", "2i", 0.3624, 0.9275, 0.1234], ["H", "2i", 0.113, 0.1044, 0.7813], ["H", "2i", 0.1263, 0.458, 0.0948], ["H", "2i", 0.254, 0.1159, 0.4348], ["H", "2i", 0.273, 0.7021, 0.1595], ["H", "2i", 0.4053, 0.3813, 0.3824], ["H", "2i", 0.4205, 0.1516, 0.0613], ["H", "2i", 0.5009, 0.9507, 0.2426], ["I", "2i", 0.1901, 0.7344, 0.4902], ["I", "2i", 0.2914, 0.4493, 0.7525]], "relaxed_in": "r²SCAN+rVV10", "starting_structure": "a measured one from the Crystallography Open Database"}, "values": {"r²SCAN_gap_without_the_coupling_eV": 1.14, "r²SCAN_gap_with_the_coupling_eV": 1.13, "valence_top_at": "zone-boundary point k = (0.5, 0, −0.5)", "conduction_bottom_at": "zone-boundary point k = (0, 0, 0.5)", "valence_spin_splitting_meV": 0, "valence_spin_splitting_coefficient_α_eV_Å": 0, "conduction_spin_splitting_meV": 0, "conduction_spin_splitting_coefficient_α_eV_Å": 0}, "ground_state": {"method": "r²SCAN+rVV10", "program": "dft", "energy_above_hull_meV_per_atom": 178, "magnetic_order": "none"}, "notes_on_the_results": {"notes": ["Without the coupling, neither edge is a threefold level that lies clear of the other bands, so no split-off energy is given.", "The remaining notes are on the crystal's structure and ground state.", "In our tests on crystals of molecules, so narrow a gap in r²SCAN+rVV10 was typically 25 to 40% narrower than HSE06's."]}, "run_times": {"this_property": ["r²SCAN single point, 2 runs (38 atoms): 6 s (3×3×3 k-mesh) and 32 s (100 k-points) on 16 vCPUs.", "r²SCAN single point with band energies, 3 runs (38 atoms, 3×3×3 k-mesh): from 7 s (bands at 15 k-points) to 14 s (bands at 107 k-points) on 16 vCPUs (AMD EPYC), summing to 32 s.", "r²SCAN+SOC single point with band energies (38 atoms, 3×3×3 k-mesh, with a search for the band edges over many further k-points): 14 s on 16 vCPUs (AMD EPYC).", "Together these used 22 vCPU-minutes."]}}